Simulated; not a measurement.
{"formula": "C8H16Cl2S2Se", "space_group": "C2/c", "property": "Bader charges", "method": {"name": "r²SCAN+rVV10, with Bader's analysis of the density", "program": "our DFT code", "known_error": "In our tests on over 100 crystals, our DFT code's and VASP's mean charges of an element differed by 0.01 e in the median, and by about 0.3 e at most, in perchlorates, where our DFT code's match a calculation with all the electrons."}, "notes": ["Sites are numbered by element in the order of the structure's list, and are given only where an element's atoms differ by 0.05 e or more.", "A Bader charge is not an oxidation state: in a salt it's usually smaller, and in an alloy it also counts how the atoms share the space.", "Our own script averages the atoms' charges, and gives any maximum of the density on a bond between two like atoms of a non-metal or metalloid to those atoms.", "The remaining notes are on the crystal's structure and ground state.", "In a crystal of molecules, the gap in r²SCAN+rVV10 was typically 35 to 45% narrower than by G₀W₀ in our tests."], "structure": {"cell": {"a": 15.466, "b": 9.086, "c": 9.015, "beta": 111.06}, "sites": [["C", "8f", 0.0859, 0.3948, 0.1539], ["C", "8f", 0.117, 0.3373, 0.023], ["C", "8f", 0.1559, 0.3373, 0.3095], ["C", "8f", 0.1704, 0.1735, 0.2877], ["H", "8f", 0.0166, 0.3519, 0.1348], ["H", "8f", 0.0637, 0.3371, 0.9048], ["H", "8f", 0.0825, 0.4849, 0.6514], ["H", "8f", 0.1206, 0.104, 0.315], ["H", "8f", 0.1326, 0.3515, 0.4094], ["H", "8f", 0.1788, 0.3933, 0.0195], ["H", "8f", 0.2217, 0.3954, 0.3367], ["H", "8f", 0.2405, 0.1367, 0.3559], ["Se", "4a", 0, 0, 0], ["S", "8f", 0.1514, 0.1468, 0.0763], ["Cl", "8f", 0.1025, 0.188, 0.6622]], "relaxed_in": "r²SCAN+rVV10", "starting_structure": "a measured one from the Crystallography Open Database"}, "values": {"mean_charges_e": {"C": -0.05, "H": 0.05, "Se": 0.46, "S": 0.07, "Cl": -0.54}, "charges_of_unlike_sites_e": {"C1": 0.02, "C2": -0.11, "C3": 0.02, "C4": -0.11, "H1": 0.02, "H2": 0.09, "H3": 0.05, "H4": 0.08, "H5": 0.03, "H6": 0.06, "H7": 0.03, "H8": 0.06}, "mean_basin_volumes_Å3": {"C": 8.9, "H": 6.1, "Se": 24.3, "S": 21.7, "Cl": 29.8}}, "ground_state": {"method": "r²SCAN+rVV10", "program": "our DFT code", "energy_above_hull_meV_per_atom": 45, "magnetic_order": "none"}, "run_times": {"this_property": ["Our DFT code, r²SCAN+rVV10 single point with Bader charges (58 atoms, 75 k-points): 20 s on 16 vCPUs (AMD EPYC)."]}}